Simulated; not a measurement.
{"subject": "Diffusion of N in place of O, with one O vacancy, at charge +1, along the (101) twin boundary of HfO2 (monoclinic)", "series": ["Vacancies, alone or with a guest, diffusing along the (101) twin boundary of HfO2 (monoclinic), in which the moving element or its charge changes", "Diffusion of N in place of O, with one O vacancy, at charge +1, along grain boundaries of HfO2 (monoclinic), in which the boundary changes"], "method": "Plane-wave PAW r²SCAN, at a cutoff of 540 eV, with no spin–orbit coupling, zero-point energy, tunnelling or entropy. The periodic cell has 240 sites and one defect, 9.5 Å from its images. Its size is fixed, as are the atoms at its second boundary, 16.9 Å away. The perfect crystal's cell has 240 sites, and meshes that are about as dense. A learned potential proposed the defect's forms and the hops between them, some of several atoms at once, within about 4.5 Å of the boundary. An optimiser of ours then relaxed on r²SCAN's forces the forms that might be lowest, and the forms and saddles of the lowest routes, aiming at 0.03 eV/Å, on 2 k-points and with a Gaussian smearing of 0.01 eV. Those runs had no spin. Hops in which atoms pass from site to site in a ring round the cell were left out. Each relaxed hop was traced from end to end, in steps that move no atom by more than about 0.7 Å, so a short one may have no points but its ends and its top. No frequencies were calculated. Each energy is a single point on 2 k-points, with a search for lower electronic states, extrapolated from a smearing of 0.01 eV. In the hybrids that search is the program's lighter one. The other methods are such single points on r²SCAN's deciding structures, on 2 k-points, scaled to their own volume of HfO2: HSE06 (510 eV, lengths × 1), DD-PBE0 (510 eV, lengths × 1.001) and PBEsol (510 eV, lengths × 0.9974). Lengths, charges and moments are r²SCAN's. DD-PBE0 is a dielectric-dependent hybrid, whose share of exact exchange, 0.22, is one over r²SCAN's electronic permittivity of the host. The cell's charge is fixed, on a uniform background, with no correction for its images. Levels are means over the k-points, counted from the perfect crystal's valence edge. One with little share near the defect is the host's. The cell's charge bends the bands, and so shifts them by tenths of an eV or more. A route is a chain of hops that carries N on without end, at least partly along the named direction, and its migration barrier is its highest point over that defect's lowest form. A guest and its vacancy or extra atom travel together, within about half the cell's width, so routes on which they part are left out. Of the host's atoms only O was sent from site to site, so forms and routes with antisites weren't sought, though any that turned up count. They could raise or lower the barrier. Each migration barrier counts from the lowest state in its own cell, so where the boundary binds the mover it can have a higher one than the crystal and still carry more.", "known_errors": "In random cases with a gap, a second search, twice as hard and on another potential, changed the easiest direction's value by 0.14 eV on average (10% of the mean value), and by over 0.1 eV in 2 of 12, and the other direction's by 0.05 eV on average (3% of the mean value), and by over 0.1 eV in 1 of 10. In tests, mostly of metals' grain boundaries, a new search in a cell of about twice the area changed the easiest direction's value by 0.15 eV on average (8% of the mean value), and by over 0.1 eV in 7 of 12, and the other direction's by 0.13 eV on average (6% of the mean value), and by over 0.1 eV in 3 of 11. One ordered boundary or interface at 0 K isn't a real one, which is more disordered and has many routes.", "lab_check": "This sort missed its lab check, of migration barriers in oxides. The mean error of r²SCAN was 2.69 eV for 6 measured activation energies, none in HfO₂ (75% of their size, with all of ours too low). Differences between movers in one oxide were off by 2.33 eV, or 166% of their measured size. A measured one can include the cost of forming the defect, which a migration barrier doesn't.", "clean_boundary": {"method": "r²SCAN", "crystal": "monoclinic", "disorientation_deg": 180.0, "energy_J_m2": 0.624, "excess_volume_A": 0.1, "roomiest_hole_radius_A": 2.08, "roomiest_hole_radius_in_the_bulk_A": 2.03, "repeat_in_coincidence_cells": 1, "found_by": "A search of 1,187 trials on interatomic potentials, ranked by the learned PET-MAD, varied the grains' slide, the boundary's number of atoms and its repeat, at the crystal's composition. r²SCAN relaxed the lowest candidates, and this is the lowest of those that ended soundly, or the simplest that ties with it."}, "gap_of_the_perfect_crystal_eV": {"r²SCAN": 4.59, "HSE06": 5.68, "DD-PBE0": 6.15, "PBEsol": 4.0}, "in_the_perfect_crystal": [{"defect": "N in place of O, with one O vacancy", "searched": {"PET-MAD": {"starts": 105, "forms": 77, "paths": 294}, "r²SCAN": {"forms": 24, "paths": 5, "further_tops_looked_at": 3}}, "forms": [{"form": "A", "N": {"neighbours_A": {"Hf": [2.06, 2.1, 2.25, 2.29]}, "next_atom_beyond_those_A": 2.64, "Voronoi_volume_A3": 13.7, "from_the_nearest_O_site_A": 0.36, "Bader_charge_e": -1.8}, "emptiest_O_site_before_it_was_emptied": {"neighbours_A": {"Hf": [2.04, 2.05, 2.14]}, "next_atom_beyond_those_A": 2.53, "Voronoi_volume_A3": 13.2}, "nearest_atom_to_that_site_now_A": 2.18, "N_to_that_A": 2.18, "levels": {"r²SCAN": {"highest_filled": {"eV": 0.08, "share_near_the_defect": 0.62}, "lowest_empty": {"eV": 4.11, "share_near_the_defect": 0.83}}, "HSE06": {"highest_filled": {"eV": 0.15, "share_near_the_defect": 0.7}, "lowest_empty": {"eV": 5.16, "share_near_the_defect": 0.84}}}, "over_the_lowest_form_eV": {"r²SCAN": 0.0}}, {"form": "B", "N": {"neighbours_A": {"Hf": [2.03, 2.05, 2.06]}, "next_atom_beyond_those_A": 2.56, "Voronoi_volume_A3": 14.5, "from_the_nearest_O_site_A": 0.49, "Bader_charge_e": -1.71}, "emptiest_O_site_before_it_was_emptied": {"neighbours_A": {"Hf": [2.04, 2.05, 2.14]}, "next_atom_beyond_those_A": 2.53, "Voronoi_volume_A3": 13.2}, "nearest_atom_to_that_site_now_A": 2.2, "N_to_that_A": 2.34, "levels": {"r²SCAN": {"highest_filled": {"eV": 0.54, "share_near_the_defect": 0.86}, "lowest_empty": {"eV": 4.06, "share_near_the_defect": 0.83}}}, "over_the_lowest_form_eV": {"r²SCAN": 0.79}}, {"form": "C", "N": {"neighbours_A": {"Hf": [1.98, 2.05, 2.12]}, "next_atom_beyond_those_A": 2.64, "Voronoi_volume_A3": 14.4, "from_the_nearest_O_site_A": 0.2, "Bader_charge_e": -1.68}, "emptiest_O_site_before_it_was_emptied": {"neighbours_A": {"Hf": [2.04, 2.05, 2.14]}, "next_atom_beyond_those_A": 2.53, "Voronoi_volume_A3": 13.2}, "nearest_atom_to_that_site_now_A": 2.15, "N_to_that_A": 2.65, "levels": {"r²SCAN": {"highest_filled": {"eV": 0.78, "share_near_the_defect": 0.91}, "lowest_empty": {"eV": 4.03, "share_near_the_defect": 0.83}}}, "over_the_lowest_form_eV": {"r²SCAN": 0.9}}, {"form": "D", "N": {"neighbours_A": {"Hf": [2.0, 2.02, 2.13]}, "next_atom_beyond_those_A": 2.62, "Voronoi_volume_A3": 14.2, "from_the_nearest_O_site_A": 0.11, "Bader_charge_e": -1.69}, "emptiest_O_site_before_it_was_emptied": {"neighbours_A": {"Hf": [2.04, 2.05, 2.14]}, "next_atom_beyond_those_A": 2.53, "Voronoi_volume_A3": 13.2}, "nearest_atom_to_that_site_now_A": 2.22, "N_to_that_A": 2.69, "levels": {"r²SCAN": {"highest_filled": {"eV": 0.9, "share_near_the_defect": 0.93}, "lowest_empty": {"eV": 3.94, "share_near_the_defect": 0.84}}}, "over_the_lowest_form_eV": {"r²SCAN": 0.99}}], "main_hops": [{"hop": 1, "between_forms": ["B", "D"], "atoms_that_move_A": [["N", 2.24]], "N_at_the_top": {"neighbours_A": {"Hf": [1.99, 2.02]}, "next_atom_beyond_those_A": 2.76, "Voronoi_volume_A3": 15.1, "Bader_charge_e": -1.71}, "levels": {"r²SCAN": {"highest_filled": {"eV": 1.16, "share_near_the_defect": 0.94}, "lowest_empty": {"eV": 4.02, "share_near_the_defect": 0.83}}}, "top_over_its_two_ends_eV": {"r²SCAN": [0.79, 0.58]}, "top_over_the_lowest_form_eV": {"r²SCAN": 1.58}}, {"hop": 2, "between_forms": ["C", "one that isn't listed"], "atoms_that_move_A": [["O", 2.53]], "O_at_the_top": {"neighbours_A": {"Hf": [2.02, 2.21]}, "next_atom_beyond_those_A": 2.65, "Voronoi_volume_A3": 15.3, "Bader_charge_e": -1.38}, "levels": {"r²SCAN": {"highest_filled": {"eV": 0.94, "share_near_the_defect": 0.94}, "lowest_empty": {"eV": 4.15, "share_near_the_defect": 0.82}}}, "top_over_the_lowest_form_eV": {"r²SCAN": 2.04}}, {"hop": 3, "between_forms": ["C", "D"], "atoms_that_move_A": [["O", 2.34]], "O_at_the_top": {"neighbours_A": {"Hf": [1.89, 1.92]}, "next_atom_beyond_those_A": 2.48, "Voronoi_volume_A3": 15.8, "Bader_charge_e": -1.3}, "levels": {"r²SCAN": {"highest_filled": {"eV": 0.93, "share_near_the_defect": 0.93}, "lowest_empty": {"eV": 4.68, "share_near_the_defect": 0.1}}, "HSE06": {"highest_filled": {"eV": 1.1, "share_near_the_defect": 0.94}, "lowest_empty": {"eV": 5.79, "share_near_the_defect": 0.1}}}, "top_over_its_two_ends_eV": {"r²SCAN": [1.22, 1.13]}, "top_over_the_lowest_form_eV": {"r²SCAN": 2.12}}], "lowest_route_in_any_direction": {"hops_in_a_repeat": 10, "repeat_A": 5.29, "highest_hop": 3, "migration_barrier_eV": {"r²SCAN": 2.12, "HSE06": 2.11, "DD-PBE0": 2.09, "PBEsol": 2.06}}}], "at_the_boundary": [{"defect": "N in place of O, with one O vacancy", "searched": {"PET-MAD": {"starts": 276, "forms": 243, "paths": 219}, "r²SCAN": {"forms": 42, "paths": 27, "further_tops_looked_at": 5}}, "forms": [{"form": "A", "N": {"height_A": 0.02, "neighbours_A": {"Hf": [2.11, 2.11, 2.18, 2.3]}, "next_atom_beyond_those_A": 2.65, "Voronoi_volume_A3": 13.5, "from_the_nearest_O_site_A": 0.75, "Bader_charge_e": -1.81}, "emptiest_O_site_before_it_was_emptied": {"height_A": 1.5, "neighbours_A": {"Hf": [2.02, 2.07, 2.1]}, "next_atom_beyond_those_A": 2.51, "Voronoi_volume_A3": 12.5}, "nearest_atom_to_that_site_now_A": 1.87, "N_to_that_A": 1.87, "levels": {"r²SCAN": {"highest_filled": {"eV": 0.1, "share_near_the_defect": 0.0}, "lowest_empty": {"eV": 4.26, "share_near_the_defect": 0.76}}, "HSE06": {"highest_filled": {"eV": 0.11, "share_near_the_defect": 0.0}, "lowest_empty": {"eV": 5.3, "share_near_the_defect": 0.78}}}, "over_the_lowest_form_eV": {"r²SCAN": 0.0}}, {"form": "B", "N": {"height_A": 3.32, "neighbours_A": {"Hf": [2.07, 2.11, 2.25, 2.3]}, "next_atom_beyond_those_A": 2.64, "Voronoi_volume_A3": 13.6, "from_the_nearest_O_site_A": 0.37, "Bader_charge_e": -1.81}, "emptiest_O_site_before_it_was_emptied": {"height_A": 1.5, "neighbours_A": {"Hf": [2.02, 2.07, 2.1]}, "next_atom_beyond_those_A": 2.51, "Voronoi_volume_A3": 12.5}, "nearest_atom_to_that_site_now_A": 1.9, "N_to_that_A": 2.14, "levels": {"r²SCAN": {"highest_filled": {"eV": 0.07, "share_near_the_defect": 0.0}, "lowest_empty": {"eV": 4.24, "share_near_the_defect": 0.77}}}, "over_the_lowest_form_eV": {"r²SCAN": 0.06}}, {"form": "C", "N": {"height_A": 1.44, "neighbours_A": {"Hf": [2.11, 2.13, 2.17, 2.26]}, "next_atom_beyond_those_A": 2.63, "Voronoi_volume_A3": 13.3, "from_the_nearest_O_site_A": 0.2, "Bader_charge_e": -1.79}, "emptiest_O_site_before_it_was_emptied": {"height_A": 0.19, "neighbours_A": {"Hf": [2.18, 2.25, 2.27, 2.32], "O": [2.52, 2.57, 2.57, 2.62, 2.74]}, "next_atom_beyond_those_A": 2.96, "Voronoi_volume_A3": 12.8}, "nearest_atom_to_that_site_now_A": 1.91, "N_to_that_A": 2.38, "levels": {"r²SCAN": {"highest_filled": {"eV": 0.29, "share_near_the_defect": 0.83}, "lowest_empty": {"eV": 4.55, "share_near_the_defect": 0.65}}}, "over_the_lowest_form_eV": {"r²SCAN": 0.68}}, {"form": "D", "N": {"height_A": 0.19, "neighbours_A": {"Hf": [2.09, 2.09, 2.18, 2.23]}, "next_atom_beyond_those_A": 2.59, "Voronoi_volume_A3": 12.3, "from_the_nearest_O_site_A": 0.09, "Bader_charge_e": -1.74}, "emptiest_O_site_before_it_was_emptied": {"height_A": 1.5, "neighbours_A": {"Hf": [2.02, 2.07, 2.1]}, "next_atom_beyond_those_A": 2.51, "Voronoi_volume_A3": 12.5}, "nearest_atom_to_that_site_now_A": 1.91, "N_to_that_A": 2.79, "levels": {"r²SCAN": {"highest_filled": {"eV": 0.25, "share_near_the_defect": 0.81}, "lowest_empty": {"eV": 4.21, "share_near_the_defect": 0.79}}}, "over_the_lowest_form_eV": {"r²SCAN": 0.73}}, {"form": "E", "N": {"height_A": 0.21, "neighbours_A": {"Hf": [2.08, 2.12, 2.26, 2.33]}, "next_atom_beyond_those_A": 2.65, "Voronoi_volume_A3": 13.1, "from_the_nearest_O_site_A": 0.22, "Bader_charge_e": -1.79}, "emptiest_O_site_before_it_was_emptied": {"height_A": 1.57, "neighbours_A": {"Hf": [2.1, 2.11, 2.17, 2.21], "O": [2.47, 2.52, 2.57, 2.58, 2.59, 2.63]}, "next_atom_beyond_those_A": 3.25, "Voronoi_volume_A3": 11.3}, "nearest_atom_to_that_site_now_A": 1.95, "N_to_that_A": 2.38, "levels": {"r²SCAN": {"highest_filled": {"eV": 0.31, "share_near_the_defect": 0.82}, "lowest_empty": {"eV": 4.48, "share_near_the_defect": 0.73}}}, "over_the_lowest_form_eV": {"r²SCAN": 1.02}}, {"form": "F", "N": {"height_A": 1.37, "neighbours_A": {"Hf": [1.98, 2.02, 2.15]}, "next_atom_beyond_those_A": 2.6, "Voronoi_volume_A3": 14.6, "from_the_nearest_O_site_A": 0.23, "Bader_charge_e": -1.69}, "emptiest_O_site_before_it_was_emptied": {"height_A": 0.19, "neighbours_A": {"Hf": [2.18, 2.25, 2.27, 2.32], "O": [2.52, 2.57, 2.57, 2.62, 2.74]}, "next_atom_beyond_those_A": 2.96, "Voronoi_volume_A3": 12.8}, "nearest_atom_to_that_site_now_A": 1.98, "N_to_that_A": 2.52, "levels": {"r²SCAN": {"highest_filled": {"eV": 0.54, "share_near_the_defect": 0.91}, "lowest_empty": {"eV": 4.5, "share_near_the_defect": 0.69}}}, "over_the_lowest_form_eV": {"r²SCAN": 1.13}}, {"form": "G", "N": {"height_A": 1.41, "neighbours_A": {"Hf": [1.97, 1.99, 2.13]}, "next_atom_beyond_those_A": 2.6, "Voronoi_volume_A3": 13.4, "from_the_nearest_O_site_A": 0.13, "Bader_charge_e": -1.67}, "emptiest_O_site_before_it_was_emptied": {"height_A": 1.5, "neighbours_A": {"Hf": [2.02, 2.07, 2.1]}, "next_atom_beyond_those_A": 2.51, "Voronoi_volume_A3": 12.5}, "nearest_atom_to_that_site_now_A": 1.9, "N_to_that_A": 4.85, "levels": {"r²SCAN": {"highest_filled": {"eV": 0.95, "share_near_the_defect": 0.89}, "lowest_empty": {"eV": 4.15, "share_near_the_defect": 0.76}}}, "over_the_lowest_form_eV": {"r²SCAN": 1.28}}, {"form": "H", "N": {"height_A": 1.46, "neighbours_A": {"Hf": [1.99, 2.01, 2.06]}, "next_atom_beyond_those_A": 2.6, "Voronoi_volume_A3": 12.7, "from_the_nearest_O_site_A": 0.11, "Bader_charge_e": -1.67}, "emptiest_O_site_before_it_was_emptied": {"height_A": 0.19, "neighbours_A": {"Hf": [2.18, 2.25, 2.27, 2.32], "O": [2.52, 2.57, 2.57, 2.62, 2.74]}, "next_atom_beyond_those_A": 2.96, "Voronoi_volume_A3": 12.8}, "nearest_atom_to_that_site_now_A": 1.91, "N_to_that_A": 4.47, "levels": {"r²SCAN": {"highest_filled": {"eV": 0.79, "share_near_the_defect": 0.9}, "lowest_empty": {"eV": 4.48, "share_near_the_defect": 0.64}}}, "over_the_lowest_form_eV": {"r²SCAN": 1.33}}], "main_hops": [{"hop": 1, "between_forms": ["C", "E"], "atoms_that_move_A": [["N", 2.19], ["O", 0.91]], "N_at_the_top": {"height_A": 0.58, "neighbours_A": {"Hf": [2.0, 2.04]}, "next_atom_beyond_those_A": 2.43, "Voronoi_volume_A3": 14.9, "Bader_charge_e": -1.75}, "levels": {"r²SCAN": {"highest_filled": {"eV": 0.89, "share_near_the_defect": 0.94}, "lowest_empty": {"eV": 4.4, "share_near_the_defect": 0.76}}, "HSE06": {"highest_filled": {"eV": 1.04, "share_near_the_defect": 0.95}, "lowest_empty": {"eV": 5.45, "share_near_the_defect": 0.78}}}, "top_over_its_two_ends_eV": {"r²SCAN": [1.33, 0.98]}, "top_over_the_lowest_form_eV": {"r²SCAN": 2.0}}, {"hop": 2, "between_forms": ["D", "F"], "atoms_that_move_A": [["N", 2.57], ["O", 1.03]], "N_at_the_top": {"height_A": 0.77, "neighbours_A": {"Hf": [1.98, 2.18]}, "next_atom_beyond_those_A": 2.56, "Voronoi_volume_A3": 14.7, "Bader_charge_e": -1.73}, "levels": {"r²SCAN": {"highest_filled": {"eV": 1.05, "share_near_the_defect": 0.94}, "lowest_empty": {"eV": 4.25, "share_near_the_defect": 0.81}}}, "top_over_its_two_ends_eV": {"r²SCAN": [1.32, 0.91]}, "top_over_the_lowest_form_eV": {"r²SCAN": 2.05}}, {"hop": 3, "between_forms": ["A", "one that isn't listed"], "atoms_that_move_A": [["O", 3.37]], "O_at_the_top": {"height_A": 1.08, "neighbours_A": {"Hf": [2.03, 2.41, 2.55, 2.7], "N": [2.56], "O": [2.57, 2.59, 2.72]}, "next_atom_beyond_those_A": 2.87, "Voronoi_volume_A3": 13.8, "Bader_charge_e": -1.37}, "levels": {"r²SCAN": {"highest_filled": {"eV": 0.42, "share_near_the_defect": 0.94}, "lowest_empty": {"eV": 4.21, "share_near_the_defect": 0.83}}}, "top_over_the_lowest_form_eV": {"r²SCAN": 2.19}}, {"hop": 4, "between_forms": ["H", "G"], "atoms_that_move_A": [["O", 2.56], ["O", 0.86]], "O_at_the_top": {"height_A": 0.71, "neighbours_A": {"Hf": [1.98, 2.32], "O": [2.49]}, "next_atom_beyond_those_A": 2.71, "Voronoi_volume_A3": 15.0, "Bader_charge_e": -1.36}, "levels": {"r²SCAN": {"highest_filled": {"eV": 0.72, "share_near_the_defect": 0.92}, "lowest_empty": {"eV": 4.46, "share_near_the_defect": 0.7}}, "HSE06": {"highest_filled": {"eV": 0.9, "share_near_the_defect": 0.93}, "lowest_empty": {"eV": 5.52, "share_near_the_defect": 0.74}}}, "top_over_its_two_ends_eV": {"r²SCAN": [0.94, 0.99]}, "top_over_the_lowest_form_eV": {"r²SCAN": 2.27}}], "lowest_route_along_[010]": {"hops_in_a_repeat": 13, "repeat_A": {"[010]": 5.18, "[-101]": 0.0}, "highest_hop": 4, "migration_barrier_eV": {"r²SCAN": 2.27, "HSE06": 2.34, "DD-PBE0": 2.32, "PBEsol": 2.2}}, "lowest_route_along_[-101]": {"hops_in_a_repeat": 34, "repeat_A": {"[010]": 0.0, "[-101]": 7.94}, "highest_hop": 1, "migration_barrier_eV": {"r²SCAN": 2.0, "HSE06": 2.02, "DD-PBE0": 2.0, "PBEsol": 2.0}}}], "result": {"in the perfect crystal": {"migration_barrier_eV": {"r²SCAN": 2.12, "HSE06": 2.11, "DD-PBE0": 2.09, "PBEsol": 2.06}}, "along [010]": {"migration_barrier_eV": {"r²SCAN": 2.27, "HSE06": 2.34, "DD-PBE0": 2.32, "PBEsol": 2.2}}, "along [-101]": {"migration_barrier_eV": {"r²SCAN": 2.0, "HSE06": 2.02, "DD-PBE0": 2.0, "PBEsol": 2.0}}, "easiest_direction_less_the_perfect_crystal_eV": {"r²SCAN": -0.11, "HSE06": -0.09, "DD-PBE0": -0.09, "PBEsol": -0.06}, "agreement": "The methods agree on the sign. In r²SCAN, HSE06, DD-PBE0 and PBEsol the migration barrier is lower along the boundary. They span 0.05 eV, or 45% of the largest. A charged cell gives no segregation energy, so this doesn't say whether the boundary carries more or less than the crystal. A barrier can be higher only because the defect is bound.", "log10_rates": {"about": "The common logarithm of (kT/h) exp(−E/kT), per second, with that migration barrier as E. The prefactor is assumed, and entropies and correlation are left out, so it may be off by a few powers of ten. It's for a defect that is already there.", "at_400_C": {"easiest direction": {"r²SCAN": -1.8, "HSE06": -2.0, "DD-PBE0": -1.8, "PBEsol": -1.8, "spread": 0.2}, "perfect crystal": {"r²SCAN": -2.7, "HSE06": -2.7, "DD-PBE0": -2.5, "PBEsol": -2.3, "spread": 0.4}}, "at_1000_C": {"easiest direction": {"r²SCAN": 5.5, "HSE06": 5.4, "DD-PBE0": 5.5, "PBEsol": 5.5, "spread": 0.1}, "perfect crystal": {"r²SCAN": 5.0, "HSE06": 5.1, "DD-PBE0": 5.2, "PBEsol": 5.3, "spread": 0.3}}}}, "structures": {"of": "N in place of O, with one O vacancy, at the boundary, relaxed in r²SCAN", "cell_A": [[5.1817, 7.9432, 0.0], [-5.1817, 7.9432, 0.0], [0.0, 0.0, 33.8204]], "boundary_at_z_A": 16.91, "symbols": "Hf Hf Hf Hf Hf Hf Hf Hf Hf Hf Hf Hf O O O O O O O O O O O O O O O O O O O O O O O O Hf Hf Hf Hf Hf Hf Hf Hf Hf Hf Hf Hf Hf Hf Hf Hf Hf Hf Hf Hf Hf Hf Hf Hf Hf Hf Hf Hf Hf Hf Hf Hf Hf Hf Hf Hf Hf Hf Hf Hf Hf Hf Hf Hf Hf Hf Hf Hf Hf Hf Hf Hf Hf Hf Hf Hf Hf Hf Hf Hf Hf Hf Hf Hf Hf Hf Hf Hf O O O O O O O O O O O O O O O O O O O O O O O O O O O O O O O O O O O O O O O O O O O O O O O O O O O O O O O O O O O O O O O O O O O O O O O O O O O O O O O O O O O O O O O O O O O O O O O O O O O O O O O O O O O O O O O O O O O O O O O O O O O O O O O O O O O O O O N", "lowest_form_A": [[2.46, 0.02, 0.13], [4.99, 5.44, 1.63], [0.19, 2.0, 1.74], [0.19, 5.97, 32.08], [4.99, 1.47, 32.19], [2.46, 3.99, 33.69], [2.46, 7.96, 0.13], [4.99, 13.39, 1.63], [0.19, 9.94, 1.74], [0.19, 13.91, 32.08], [4.99, 9.41, 32.19], [2.46, 11.93, 33.69], [1.34, 6.0, 0.19], [4.13, 1.2, 0.31], [3.58, 6.89, 1.5], [1.24, 3.82, 1.57], [3.8, 3.7, 1.83], [1.56, 0.46, 1.91], [1.56, 4.44, 31.91], [3.8, 7.67, 31.99], [1.24, 7.79, 32.25], [3.58, 2.91, 32.32], [4.13, 5.17, 33.51], [1.34, 2.02, 33.63], [1.34, 13.94, 0.19], [4.13, 9.14, 0.31], [3.58, 14.83, 1.5], [1.24, 11.76, 1.57], [3.8, 11.64, 1.83], [1.56, 8.41, 1.91], [1.56, 12.38, 31.91], [3.8, 15.61, 31.99], [1.24, 15.74, 32.25], [3.58, 10.86, 32.32], [4.13, 13.11, 33.51], [1.34, 9.97, 33.63], [2.81, 7.46, 3.36], [2.38, 4.03, 3.45], [4.96, 1.58, 5.03], [0.22, 6.08, 5.14], [2.82, 3.63, 6.72], [2.37, 0.2, 6.82], [4.97, 5.68, 8.4], [0.22, 2.24, 8.5], [2.81, 7.72, 10.09], [2.37, 4.29, 10.17], [4.99, 1.83, 11.77], [0.23, 6.33, 11.89], [2.83, 3.88, 13.41], [2.38, 0.47, 13.53], [5.05, 5.92, 15.15], [0.18, 2.49, 15.27], [2.7, 7.82, 16.81], [2.49, 4.38, 16.82], [0.08, 6.6, 18.56], [4.87, 2.08, 18.59], [2.5, 4.37, 20.34], [2.81, 7.9, 20.32], [0.19, 2.43, 21.93], [4.98, 5.87, 22.06], [2.37, 0.38, 23.64], [2.8, 3.8, 23.77], [0.21, 6.25, 25.31], [4.96, 1.74, 25.41], [2.36, 4.19, 27.02], [2.8, 7.62, 27.1], [0.21, 2.12, 28.68], [4.96, 5.57, 28.8], [2.38, 0.07, 30.38], [2.81, 3.5, 30.46], [2.81, 15.41, 3.36], [2.38, 11.98, 3.45], [4.96, 9.52, 5.03], [0.22, 14.03, 5.14], [2.82, 11.57, 6.72], [2.37, 8.14, 6.82], [4.97, 13.62, 8.4], [0.23, 10.18, 8.5], [2.82, 15.67, 10.08], [2.38, 12.23, 10.19], [4.97, 9.78, 11.76], [0.23, 14.29, 11.87], [2.81, 11.84, 13.46], [2.38, 8.38, 13.58], [5.02, 13.86, 15.19], [0.2, 10.4, 15.29], [2.76, 15.88, 16.75], [2.7, 11.92, 17.04], [0.23, 14.47, 18.53], [4.99, 9.96, 18.62], [2.35, 12.41, 20.27], [2.76, 15.87, 20.39], [0.2, 10.34, 21.91], [4.96, 13.78, 22.04], [2.36, 8.29, 23.62], [2.79, 11.73, 23.73], [0.22, 14.2, 25.33], [4.95, 9.68, 25.41], [2.37, 12.13, 27.0], [2.81, 15.57, 27.1], [0.22, 10.07, 28.68], [4.96, 13.51, 28.8], [2.38, 8.01, 30.37], [2.81, 11.44, 30.46], [4.18, 1.01, 3.14], [1.27, 5.86, 3.16], [3.93, 5.65, 3.66], [0.96, 2.57, 3.68], [3.53, 3.01, 4.81], [1.32, 7.9, 4.84], [3.85, 7.7, 5.33], [1.69, 4.69, 5.36], [4.29, 5.02, 6.5], [1.27, 2.01, 6.53], [3.93, 1.8, 7.02], [0.89, 6.76, 7.06], [3.48, 7.05, 8.18], [1.34, 4.07, 8.21], [3.86, 3.85, 8.71], [1.71, 0.86, 8.74], [4.32, 1.15, 9.87], [1.26, 6.12, 9.9], [3.93, 5.91, 10.39], [0.9, 2.9, 10.41], [3.51, 3.21, 11.53], [1.35, 0.22, 11.58], [3.87, 0.01, 12.09], [1.67, 4.91, 12.08], [4.26, 5.33, 13.23], [1.26, 2.25, 13.24], [3.93, 2.06, 13.74], [1.02, 6.88, 13.81], [3.61, 7.43, 15.02], [1.36, 4.23, 14.95], [3.9, 4.1, 15.36], [1.63, 1.12, 15.46], [4.01, 1.74, 16.67], [3.96, 5.94, 17.12], [0.96, 3.06, 17.24], [1.3, 6.07, 20.27], [3.88, 0.18, 18.55], [1.34, 0.37, 18.73], [3.38, 3.64, 18.63], [0.97, 3.08, 20.01], [3.93, 6.03, 20.05], [4.07, 1.58, 20.54], [1.61, 1.0, 21.72], [3.87, 4.04, 21.78], [1.34, 4.24, 22.25], [3.49, 7.25, 22.22], [0.94, 6.86, 23.37], [3.91, 1.98, 23.42], [1.25, 2.18, 23.92], [4.27, 5.2, 23.96], [1.66, 4.85, 25.09], [3.84, 7.86, 25.09], [1.33, 0.13, 25.61], [3.48, 3.13, 25.65], [0.9, 2.8, 26.76], [3.91, 5.81, 26.8], [1.25, 6.01, 27.29], [4.28, 1.07, 27.3], [1.67, 0.73, 28.46], [3.84, 3.74, 28.48], [1.31, 3.95, 28.98], [3.53, 7.0, 29.0], [0.96, 6.55, 30.13], [3.92, 1.69, 30.15], [1.27, 1.9, 30.66], [4.18, 4.99, 30.68], [4.18, 8.95, 3.14], [1.27, 13.81, 3.16], [3.93, 13.6, 3.66], [0.96, 10.52, 3.68], [3.53, 10.96, 4.81], [1.32, 15.85, 4.84], [3.85, 15.64, 5.33], [1.68, 12.63, 5.36], [4.29, 12.96, 6.5], [1.27, 9.96, 6.53], [3.92, 9.75, 7.02], [0.9, 14.7, 7.06], [3.48, 15.0, 8.18], [1.34, 12.01, 8.22], [3.86, 11.79, 8.71], [1.71, 8.81, 8.74], [4.3, 9.09, 9.86], [1.27, 14.05, 9.9], [3.93, 13.84, 10.4], [0.92, 10.84, 10.43], [3.5, 11.17, 11.57], [1.35, 8.15, 11.62], [3.87, 7.96, 12.1], [1.66, 12.86, 12.12], [4.26, 13.27, 13.25], [1.28, 10.18, 13.32], [3.9, 10.0, 13.79], [1.0, 14.89, 13.79], [3.62, 15.38, 14.96], [1.38, 12.19, 15.08], [3.94, 12.09, 15.38], [1.49, 8.83, 15.51], [1.07, 14.72, 16.59], [3.86, 9.88, 16.73], [3.83, 13.97, 17.09], [1.02, 10.81, 17.22], [1.65, 13.05, 18.42], [3.9, 8.1, 18.49], [1.29, 8.3, 18.69], [3.59, 11.48, 18.83], [0.91, 10.99, 20.01], [3.9, 14.03, 20.11], [1.26, 14.26, 20.58], [4.19, 9.38, 20.57], [1.56, 8.85, 21.64], [3.85, 11.98, 21.74], [1.32, 12.16, 22.23], [3.54, 15.26, 22.26], [0.92, 14.85, 23.4], [3.9, 9.91, 23.4], [1.26, 10.09, 23.88], [4.26, 13.15, 23.92], [1.67, 12.79, 25.07], [3.85, 15.8, 25.1], [1.32, 8.05, 25.58], [3.49, 11.08, 25.62], [0.91, 10.74, 26.75], [3.92, 13.75, 26.78], [1.26, 13.95, 27.29], [4.27, 9.02, 27.3], [1.67, 8.67, 28.45], [3.84, 11.69, 28.48], [1.32, 11.89, 28.98], [3.53, 14.94, 29.0], [0.97, 14.5, 30.13], [3.92, 9.63, 30.15], [1.27, 9.84, 30.66], [4.18, 12.93, 30.68], [1.33, 6.13, 16.93]], "top_of_the_easiest_route_A": [[2.46, 0.02, 0.13], [4.99, 5.44, 1.63], [0.19, 2.0, 1.74], [0.19, 5.97, 32.08], [4.99, 1.47, 32.19], [2.46, 3.99, 33.69], [2.46, 7.96, 0.13], [4.99, 13.39, 1.63], [0.19, 9.94, 1.74], [0.19, 13.91, 32.08], [4.99, 9.41, 32.19], [2.46, 11.93, 33.69], [1.34, 6.0, 0.19], [4.13, 1.2, 0.31], [3.58, 6.89, 1.5], [1.24, 3.82, 1.57], [3.8, 3.7, 1.83], [1.56, 0.46, 1.91], [1.56, 4.44, 31.91], [3.8, 7.67, 31.99], [1.24, 7.79, 32.25], [3.58, 2.91, 32.32], [4.13, 5.17, 33.51], [1.34, 2.02, 33.63], [1.34, 13.94, 0.19], [4.13, 9.14, 0.31], [3.58, 14.83, 1.5], [1.24, 11.76, 1.57], [3.8, 11.64, 1.83], [1.56, 8.41, 1.91], [1.56, 12.38, 31.91], [3.8, 15.61, 31.99], [1.24, 15.74, 32.25], [3.58, 10.86, 32.32], [4.13, 13.11, 33.51], [1.34, 9.97, 33.63], [2.81, 7.46, 3.36], [2.38, 4.03, 3.44], [4.97, 1.57, 5.02], [0.22, 6.08, 5.13], [2.83, 3.62, 6.7], [2.38, 0.18, 6.81], [4.99, 5.66, 8.4], [0.24, 2.23, 8.49], [2.84, 7.7, 10.07], [2.38, 4.27, 10.13], [5.02, 1.83, 11.75], [0.25, 6.34, 11.84], [2.77, 3.81, 13.35], [2.44, 0.44, 13.54], [5.04, 5.97, 15.21], [0.26, 2.48, 15.29], [2.76, 7.98, 16.82], [2.48, 4.34, 17.02], [0.17, 6.62, 18.54], [4.89, 2.4, 18.46], [2.29, 4.54, 20.34], [2.82, 7.94, 20.36], [0.18, 2.44, 21.96], [4.94, 5.86, 22.07], [2.33, 0.37, 23.68], [2.8, 3.8, 23.74], [0.2, 6.25, 25.33], [4.95, 1.75, 25.41], [2.35, 4.2, 27.01], [2.8, 7.63, 27.1], [0.21, 2.13, 28.69], [4.95, 5.57, 28.8], [2.37, 0.07, 30.38], [2.8, 3.5, 30.46], [2.81, 15.4, 3.35], [2.38, 11.97, 3.44], [4.97, 9.52, 5.02], [0.22, 14.02, 5.13], [2.83, 11.56, 6.7], [2.38, 8.12, 6.82], [4.97, 13.61, 8.39], [0.24, 10.17, 8.48], [2.83, 15.66, 10.07], [2.4, 12.23, 10.17], [4.99, 9.75, 11.75], [0.24, 14.24, 11.9], [2.88, 11.83, 13.43], [2.42, 8.38, 13.55], [5.04, 13.91, 15.13], [0.36, 10.46, 15.2], [2.71, 15.77, 16.76], [2.78, 11.89, 17.03], [0.22, 14.44, 18.6], [5.03, 10.01, 18.68], [2.35, 12.44, 20.26], [2.76, 15.96, 20.43], [0.18, 10.35, 21.88], [4.94, 13.87, 22.07], [2.35, 8.33, 23.64], [2.77, 11.76, 23.74], [0.2, 14.2, 25.34], [4.93, 9.7, 25.43], [2.35, 12.14, 27.01], [2.8, 15.58, 27.11], [0.21, 10.07, 28.68], [4.95, 13.51, 28.8], [2.37, 8.02, 30.37], [2.8, 11.44, 30.46], [4.18, 1.0, 3.14], [1.27, 5.86, 3.16], [3.93, 5.65, 3.66], [0.97, 2.57, 3.69], [3.54, 3.0, 4.8], [1.33, 7.9, 4.84], [3.85, 7.69, 5.33], [1.69, 4.69, 5.36], [4.3, 5.01, 6.5], [1.27, 2.0, 6.53], [3.94, 1.79, 7.01], [0.9, 6.75, 7.05], [3.49, 7.02, 8.18], [1.35, 4.05, 8.2], [3.88, 3.84, 8.69], [1.72, 0.85, 8.74], [4.33, 1.13, 9.85], [1.28, 6.1, 9.88], [3.94, 5.87, 10.42], [0.94, 2.86, 10.41], [3.52, 3.2, 11.49], [1.36, 0.16, 11.6], [3.9, 0.01, 12.07], [1.67, 4.87, 12.06], [4.28, 5.15, 13.44], [1.3, 2.22, 13.24], [3.99, 2.09, 13.71], [1.07, 6.86, 13.72], [3.69, 7.49, 14.99], [1.5, 4.23, 15.02], [1.71, 1.06, 15.43], [1.24, 6.48, 16.58], [3.84, 6.01, 17.06], [1.04, 2.85, 17.2], [1.31, 5.02, 18.6], [4.21, 0.53, 17.96], [1.55, 0.23, 18.69], [3.46, 3.72, 18.84], [1.07, 2.9, 20.1], [3.88, 6.11, 20.06], [1.22, 6.38, 20.65], [4.18, 1.47, 20.41], [1.55, 0.94, 21.77], [3.83, 4.05, 21.75], [1.29, 4.26, 22.26], [3.51, 7.28, 22.28], [0.89, 6.93, 23.43], [3.88, 1.97, 23.39], [1.23, 2.19, 23.94], [4.26, 5.19, 23.97], [1.67, 4.86, 25.09], [3.83, 7.88, 25.1], [1.31, 0.13, 25.62], [3.47, 3.12, 25.64], [0.88, 2.81, 26.77], [3.9, 5.81, 26.8], [1.25, 6.01, 27.3], [4.27, 1.08, 27.32], [1.67, 0.74, 28.46], [3.83, 3.75, 28.49], [1.31, 3.95, 28.99], [3.52, 7.01, 29.01], [0.96, 6.56, 30.14], [3.92, 1.69, 30.16], [1.26, 1.9, 30.67], [4.17, 4.99, 30.69], [4.18, 8.95, 3.14], [1.27, 13.8, 3.16], [3.93, 13.59, 3.66], [0.97, 10.52, 3.69], [3.54, 10.95, 4.81], [1.33, 15.84, 4.84], [3.85, 15.63, 5.33], [1.7, 12.63, 5.36], [4.3, 12.95, 6.5], [1.28, 9.95, 6.53], [3.94, 9.74, 7.01], [0.9, 14.69, 7.06], [3.48, 14.98, 8.17], [1.36, 12.01, 8.2], [3.87, 11.78, 8.7], [1.73, 8.8, 8.74], [4.31, 9.08, 9.86], [1.27, 14.04, 9.92], [3.94, 13.84, 10.38], [0.93, 10.84, 10.4], [3.55, 11.18, 11.54], [1.37, 8.15, 11.56], [3.9, 7.9, 12.09], [1.68, 12.84, 12.12], [4.26, 13.3, 13.2], [1.36, 10.21, 13.21], [3.97, 10.0, 13.75], [1.01, 14.87, 13.82], [3.7, 15.44, 14.97], [1.43, 12.21, 15.07], [4.03, 12.08, 15.34], [1.55, 8.85, 15.38], [1.06, 14.64, 16.63], [3.9, 9.89, 16.67], [3.84, 13.94, 17.09], [1.3, 10.53, 17.18], [1.55, 12.91, 18.36], [4.11, 8.15, 18.46], [1.59, 8.1, 18.65], [3.66, 11.51, 18.82], [0.95, 10.98, 19.99], [3.85, 14.2, 19.97], [1.22, 14.22, 20.54], [4.18, 9.44, 20.59], [1.62, 8.95, 21.7], [3.86, 12.05, 21.69], [1.32, 12.16, 22.2], [3.49, 15.25, 22.27], [0.92, 14.82, 23.42], [3.88, 9.96, 23.42], [1.22, 10.13, 23.91], [4.25, 13.14, 23.96], [1.66, 12.8, 25.09], [3.83, 15.81, 25.12], [1.32, 8.08, 25.62], [3.46, 11.08, 25.64], [0.88, 10.75, 26.77], [3.9, 13.75, 26.81], [1.25, 13.96, 27.3], [4.26, 9.03, 27.32], [1.67, 8.68, 28.46], [3.83, 11.69, 28.49], [1.31, 11.89, 28.99], [3.52, 14.95, 29.01], [0.96, 14.5, 30.14], [3.92, 9.63, 30.16], [1.26, 9.85, 30.66], [4.17, 12.93, 30.69], [4.03, 3.2, 16.33]]}, "run_times": ["search for forms and paths on the learned potential PET-MAD (239 atoms): 8,160 s on 16 vCPUs (AMD EPYC).", "r²SCAN relaxations of forms, paths and saddles in the DFT code, 50 runs (239 atoms): 19 to 102 s each on one H100.", "search for forms and paths on the learned potential PET-MAD, 11 runs (239 atoms): 4 to 6,741 s each on 8 vCPUs (AMD EPYC, Intel Xeon).", "r²SCAN single point, with a search for lower electronic states, in the DFT code, 21 runs (239 to 240 atoms): 26 to 39 s each on one H100.", "HSE06 stresses of the perfect crystal, for its lattice, in the DFT code (12 atoms): 42 s on 16 vCPUs (AMD EPYC).", "HSE06 single point, with a search for lower electronic states, in the DFT code, 6 runs (239 to 240 atoms): 80 to 88 s each on one H100.", "r²SCAN electronic permittivity of the perfect crystal (12 atoms): 29 s on 16 vCPUs (AMD EPYC).", "DD-PBE0 stresses of the perfect crystal, for its lattice, in the DFT code (12 atoms): 34 s on 16 vCPUs (AMD EPYC).", "DD-PBE0 single point, with a search for lower electronic states, in the DFT code, 5 runs (239 atoms): 94 to 103 s each on one H100.", "PBEsol stresses of the perfect crystal, for its lattice, in the DFT code (12 atoms): 10 s on 16 vCPUs (AMD EPYC).", "PBEsol single point, with a search for lower electronic states, in the DFT code, 6 runs (239 to 240 atoms): 17 to 21 s each on one H100.", "DD-PBE0 single point, with a search for lower electronic states, in the DFT code, 2 runs (240 atoms): 86 to 99 s each on one H200.", "r²SCAN band edges of the perfect crystal (12 atoms): 5 s on 16 vCPUs (AMD EPYC).", "HSE06 band edges of the perfect crystal (12 atoms): 14 s on 16 vCPUs (AMD EPYC).", "DD-PBE0 band edges of the perfect crystal (12 atoms): 16 s on 16 vCPUs (AMD EPYC).", "PBEsol band edges of the perfect crystal (12 atoms): 4 s on 16 vCPUs (AMD EPYC).", "r²SCAN relaxations of forms, paths and saddles in the DFT code, 35 runs (239 atoms): 142 to 1,446 s each on 16 vCPUs (AMD EPYC 9755, Intel Xeon 6975P-C, Intel Xeon Platinum 8375C, Intel Xeon Platinum 8488C).", "HSE06 single point, with a search for lower electronic states, in the DFT code (240 atoms): 86 s on one H200.", "PBEsol single point, with a search for lower electronic states, in the DFT code (240 atoms): 21 s on one H200."]}